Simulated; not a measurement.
{"formula": "NaSc(HPO4)2", "space_group": "Cc", "property": "surface energy and band edges", "of": {"face": "(0 2 1)", "terminations": ["Na, with H at 0.14 Å beneath it as cut", "2 O, with ScO3 at 0.30 Å beneath it as cut"]}, "method": {"name": "r²SCAN on a slab", "program": "dft"}, "notes": ["The slab's two sides differ, so its energy and stress are their means, and any pair of numbers is in the order of the terminations.", "The slab is bare and stoichiometric. A learned potential (PET-OMat) chose its cut.", "The remaining notes are on the crystal's structure and ground state.", "The gap in r²SCAN is typically 20 to 30% too narrow, by our tests."], "caution": "Some of these results are doubtful; see the notes after them.", "structure": {"cell": {"a": 10.41, "b": 16.367, "c": 9.067, "beta": 122.83}, "sites": [["Na", "4a", 0, 0.1726, 0], ["Na", "4a", 0.0625, 0.311, 0.5822], ["Sc", "4a", 0.4321, 0.1118, 0.3296], ["Sc", "4a", 0.4593, 0.3645, 0.8644], ["H", "4a", 0.2472, 0.0615, 0.9674], ["H", "4a", 0.2437, 0.384, 0.1572], ["H", "4a", 0.3259, 0.4915, 0.4528], ["H", "4a", 0.3732, 0.0783, 0.7653], ["P", "4a", 0.1182, 0.0018, 0.7166], ["P", "4a", 0.139, 0.4838, 0.6911], ["P", "4a", 0.2646, 0.2749, 0.0404], ["P", "4a", 0.3352, 0.1904, 0.6165], ["O", "4a", 0.0022, 0.0411, 0.5411], ["O", "4a", 0.0504, 0.0766, 0.2363], ["O", "4a", 0.0979, 0.4543, 0.0461], ["O", "4a", 0.0972, 0.2939, 0.9], ["O", "4a", 0.1462, 0.0663, 0.8612], ["O", "4a", 0.1656, 0.1915, 0.5489], ["O", "4a", 0.2292, 0.4646, 0.3658], ["O", "4a", 0.2449, 0.4163, 0.702], ["O", "4a", 0.2724, 0.0144, 0.2377], ["O", "4a", 0.2815, 0.1898, 0.1179], ["O", "4a", 0.3154, 0.6626, 0.6978], ["O", "4a", 0.3676, 0.2859, 0.9711], ["O", "4a", 0.362, 0.1594, 0.478], ["O", "4a", 0.4089, 0.2739, 0.68], ["O", "4a", 0.4204, 0.1328, 0.7847], ["O", "4a", 0.4959, 0.0559, 0.1678]], "relaxed_in": "r²SCAN", "starting_structure": "a measured one from the Crystallography Open Database", "slab": {"atoms": 168, "thickness_A": 16.7, "surface_cell": {"a": 10.41, "b": 11.18, "gamma": 88.5}}}, "values": {"mean_surface_energy_J_per_m2": null, "ionisation_energy_eV": null, "electron_affinity_eV": null}, "ground_state": {"method": "r²SCAN", "program": "dft", "energy_above_hull_meV_per_atom": 0, "magnetic_order": "none"}, "notes_on_the_results": {"notes": ["As cut, the slab has an electric field inside, from a polar cut or from charge that passes between its sides, and it wasn't relaxed. Another termination of this face needn't have one. Such a field tilts a slab's levels, and makes its energy depend on its thickness. So its figures are unreliable, and none is given as a value.", "The cut breaks 9.5 Na–O (2.33 to 3.06 Å) and 5.2 Sc–O (2.07 to 2.12 Å) bonds per nm², besides 1.7 H···O (1.75 to 2.22 Å) hydrogen bonds, for the two new faces together."], "on_the_method": {"known_error": "None applies, since it gives no value."}}, "run_times": {"this_property": ["The learned potential PET-OMat, first guess at the structure, which DFT may not use (56 atoms): 75 s on 4 vCPUs (AMD EPYC).", "The learned potential PET-OMat, screening and relaxations of candidate slabs, 6 runs: from 7.0 min (at most 128 atoms, 1 face) to 32 min (at most 200 atoms, 7 faces) on 16 vCPUs (AMD EPYC), summing to 84 min.", "r²SCAN relaxation in a fixed cell, 2 runs (4 k-points, cell with vacuum): 71 s (168 atoms, 8 steps) and 86 s (112 atoms, 11 steps) on 16 vCPUs (AMD EPYC).", "r²SCAN single point, 26 runs: from 16 s (56 atoms, 20 k-points) to 15 min (168 atoms, 30 k-points, cell with vacuum) on 16 vCPUs, summing to 1.8 h.", "r²SCAN single point with band energies, 2 runs: 9 s (56 atoms, 16 k-points, bands at 1 k-point) and 6.7 min (168 atoms, 9 k-points, bands at 14 k-points, cell with vacuum) on 16 vCPUs.", "r²SCAN single point with band energies (56 atoms, 8 k-points, bands at 1 k-point): 36 s on 4 vCPUs (Intel Xeon).", "HSE06 single point with band energies (56 atoms, 8 k-points, bands at 2 k-points): 40 s on 16 vCPUs (AMD EPYC).", "HSE06 single point (112 atoms, 4 k-points, cell with vacuum): 6.0 min on 16 vCPUs (Intel Xeon).", "Together these used 56 vCPU-hours.", "These runs were for 8 cuts of its faces together."]}}